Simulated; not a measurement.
{"formula": "Pd8B2As", "space_group": "C2/m", "property": "orbital make-up of the electronic states", "method": {"name": "r²SCAN, with Löwdin's projections of the states", "program": "our DFT code", "known_error": "In our tests on 61 crystals, our DFT code and VASP agreed within 0.05 eV on a centre and 1 point on a share nine times in ten, but another choice of orbitals often changes a share by 10 to 60% of itself, and typically moves a centre by 0.1 eV, or by 0.3 for an early metal's d and 0.7 for a metal's p."}, "notes": ["Our DFT code projects the states on free atoms' orbitals, made orthogonal by Löwdin's method, and our own script averages over energy, so counts and shares are approximate.", "A shell's centre is the mean energy of the middle 80% of its filled states, over all its element's atoms, and its marks are the means around their 10% and 90% points. Its count includes its share of the bonds, so a formally empty shell has one too.", "Energies are from the Fermi level, and states are counted down to −12 eV, or −17 for B 2p, As 4s and As 4p. A shell may have gaps between its marks, so its centre is a mean and needn't be a level. Weight in a distant band can pull a mark far out, and the centre too.", "Densities of states are of both spins, and are converged to about 5%, except beside narrow peaks and in dips. Those at the Fermi level are averaged over about 0.1 eV, so beside a steep edge they take in its tail.", "The rest of the states lies in shells that aren't named, such as most elements' outer s, or in no orbital, as between the atoms. Most metals' empty p shells aren't projected on, so their neighbours' counts and shares take in part of that weight."], "structure": {"cell": {"a": 13.801, "b": 4.208, "c": 5.552, "beta": 111.67}, "sites": [["Pd", "4i", 0.0987, 0, 0.6944], ["Pd", "4i", 0.1938, 0, 0.3483], ["Pd", "4i", 0.3113, 0, 0.9659], ["Pd", "4i", 0.4601, 0, 0.7118], ["B", "4i", 0.3437, 0, 0.3497], ["As", "2a", 0, 0, 0]], "relaxed_in": "r²SCAN", "starting_structure": "a calculated one from the Alexandria database"}, "values": {"filled_shells": {"Pd 4d": {"electrons_per_atom": 9.2, "centre_eV": -3.2, "lower_mark_eV": -5.5, "upper_mark_eV": -1.2}, "B 2p": {"electrons_per_atom": 2.2, "centre_eV": -4.64, "lower_mark_eV": -6.2, "upper_mark_eV": -1.4}, "As 4s": {"electrons_per_atom": 1.6, "centre_eV": -11.93, "lower_mark_eV": -12.8, "upper_mark_eV": -3.7}, "As 4p": {"electrons_per_atom": 3.5, "centre_eV": -4.76, "lower_mark_eV": -6.5, "upper_mark_eV": -0.8}}, "states_at_the_fermi_level_per_eV_per_atom": 0.39, "mean_states_per_eV_per_atom_in_ranges_from_the_fermi_level": {"−1.5 to 0 eV": 0.77, "−0.3 to 0 eV": 0.4, "0 to 0.3 eV": 0.36, "0 to 1.5 eV": 0.3}, "shares_at_the_fermi_level_percent": {"Pd 4d": 56, "B 2p": 13, "As 4p": 12, "As 4s": 1, "the rest": 18}, "states_at_the_fermi_level_per_eV_per_atom_of_its_element": {"Pd 4d": 0.3, "B 2p": 0.29, "As 4s": 0.051, "As 4p": 0.53}}, "ground_state": {"method": "r²SCAN", "program": "our DFT code", "energy_above_hull_meV_per_atom": 84, "magnetic_order": "none"}, "notes_on_the_results": {"notes": ["Within 1.5 eV of the Fermi level the density of states, per eV and atom and averaged over about 0.1 eV, is highest (1.26) at −1.05 eV. Within 1.5 eV of the Fermi level it is lowest (0.23) at +1.15 eV."]}, "run_times": {"this_property": ["Our DFT code, r²SCAN single point with density of states (11 atoms, 567 k-points, 3,757-point k-mesh for the density of states): 80 s on 16 vCPUs (AMD EPYC)."]}}